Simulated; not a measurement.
{"formula": "YAu9Zn3", "space_group": "C2/m", "property": "relaxed structure and formation energy", "method": {"name": "r²SCAN", "program": "dft", "known_error": "On alloys and other crystals with few anions or none in our tests, it missed measured formation enthalpies by 0.05 eV per atom and volumes by 1.5% on average. Its competing phases and elements may have used any of our builds. Put on one zero, their energies agreed within 0.13 meV per atom in nine of ten, but about one magnetic run in fifty ended in another state."}, "notes": ["A learned potential took the relaxation's first steps, and DFT finished it. No distortion of lower symmetry was looked for, except any that an order of spins or orbitals brings, so the crystal may be unstable against one.", "The values with spin–orbit coupling rest on a further run, with no atom moved. All the others leave it out.", "The hull is built from a list of measured and predicted phases of these elements, in the same method. Most of those were relaxed by a learned potential and then loosely by DFT, which in a few left the potential's cell as it was.", "In our tests the cohesive energies of 22 transition metals missed by 0.4 eV per atom on average, and a compound carries its elements' errors in proportion.", "The states at the Fermi level are averaged over about 0.1 eV.", "A label such as Au1 counts that element's sites, in the structure's order.", "The formation energy is relative to hcp Y (ferromagnetic in r²SCAN, unlike the real metal; the moments lower that metal by about 40 meV per Y atom), fcc Au and hcp Zn.", "Our list of phases has no other structure of this formula, so none was compared."], "values": {"formation_energy_eV_per_atom": -0.343, "energy_above_hull_meV_per_atom": 13, "cohesive_energy_eV_per_atom": 3.37, "band_gap_eV": 0.0, "states_at_fermi_level_per_eV_per_atom": 0.32, "unenhanced_sommerfeld_coefficient_mJ_per_K2_per_mol_of_atoms": 0.76, "density_g_per_cm3": 14.81, "volume_Å3_per_atom": 17.75, "magnetic_order": "none", "formation_energy_with_spin_orbit_eV_per_atom": -0.35, "band_gap_with_spin_orbit_eV": 0.0, "states_at_fermi_level_with_spin_orbit_per_eV_per_atom": 0.33, "dimensions_of_bonding": 3, "is_polar": false, "nearest_neighbours_Å": {"Au–Zn": 2.61, "Zn–Zn": 2.65, "Y–Au": 3.17}, "neighbours": {"Y": "14 Au at 3.17 to 3.49 Å and 6 Zn (4 at 3.56 and 2 at 3.63 Å)", "Au1": "2 Zn at 2.65 Å, 8 Au (4 at 2.82 and 4 at 2.85 Å) and 2 Y at 3.49 Å [icosahedron]", "Au2": "3 Zn (1 at 2.61, 1 at 2.66 and 1 at 2.72 Å), 7 Au at 2.79 to 3.21 Å and 2 Y at 3.27 and 3.36 Å [distorted icosahedron]", "Au3": "3 Zn (1 at 2.71, 1 at 2.72 and 1 at 3.00 Å), 9 Au at 2.82 to 3.30 Å and 1 Y at 3.17 Å", "Zn1": "10 Au (4 at 2.61, 2 at 2.65 and 4 at 3.00 Å) and 2 Y at 3.63 Å [distorted icosahedron]", "Zn2": "2 Zn at 2.65 Å, 8 Au (2 at 2.66, 2 at 2.71 and 4 at 2.72 Å) and 2 Y at 3.56 Å [icosahedron]"}, "lowest_mixture_of_other_formulas": [{"formula": "Au5Zn3", "space_group": "Ibam", "share_of_atoms": 0.462, "formation_energy_eV_per_atom": -0.192, "structure_is_from": "the Materials Project"}, {"formula": "YAu3", "space_group": "Pmmn", "share_of_atoms": 0.308, "formation_energy_eV_per_atom": -0.759, "structure_is_from": "the Materials Project"}, {"formula": "Au3Zn", "space_group": "Cmce", "share_of_atoms": 0.231, "formation_energy_eV_per_atom": -0.149, "structure_is_from": "the Materials Project"}], "energy_above_that_mixture_meV_per_atom": 13}, "structure": {"cell": {"a": 5.302, "b": 13.197, "c": 6.975, "beta": 108.96}, "sites": [["Y", "2a", 0, 0, 0], ["Au", "2c", 0, 0, 0.5], ["Au", "8j", 0.0789, 0.3923, 0.2112], ["Au", "8j", 0.1386, 0.1757, 0.3272], ["Zn", "2d", 0, 0.5, 0.5], ["Zn", "4e", 0.25, 0.25, 0]], "relaxed_in": "r²SCAN", "before_relaxation": {"source": "a calculated one from the Alexandria database", "space_group": "C2/m", "cell": {"a": 5.372, "b": 13.348, "c": 7.018, "beta": 108.75}, "sites": [["Y", "2a", 0, 0, 0], ["Au", "2c", 0, 0, 0.5], ["Au", "8j", 0.0806, 0.3924, 0.2114], ["Au", "8j", 0.1404, 0.1761, 0.3297], ["Zn", "2d", 0, 0.5, 0.5], ["Zn", "4e", 0.25, 0.25, 0]]}}, "notes_on_the_results": {"notes": ["No lower state came from starting with parallel spins."]}, "run_times": {"relaxation_and_ground_state": ["The learned potential PET-MAD, first guess at the structure, which DFT may not use (13 atoms): 10 s on 4 vCPUs (Intel Xeon).", "r²SCAN single point, 2 runs (13 atoms): 21 s (160 k-points, light settings) and 27 s (48 k-points, spin-polarised) on 4 vCPUs (Intel Xeon).", "r²SCAN single point, 3 runs (13 atoms): from 10 s (384 k-points) to 15 s (160 k-points, spin-polarised, light settings) on 16 vCPUs, summing to 39 s.", "r²SCAN relaxation, 2 runs (13 atoms, 5 steps): 21 s (192 k-points) and 36 s (384 k-points) on 16 vCPUs (Intel Xeon).", "r²SCAN single point with band energies (13 atoms, 240 k-points, bands at 330 k-points): 44 s on 16 vCPUs (Intel Xeon).", "r²SCAN single point with density of states (13 atoms, 81 k-points, 648-point k-mesh for the density of states): 19 s on 16 vCPUs (AMD EPYC).", "r²SCAN+SOC single point with density of states (13 atoms, 81 k-points, 648-point k-mesh for the density of states): 52 s on 16 vCPUs (AMD EPYC).", "Together these used 60 vCPU-minutes."]}}